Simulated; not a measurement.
{"formula": "Y11Ir5O28", "space_group": "P1", "property": "relaxed structure and formation energy", "method": {"name": "r²SCAN", "program": "Our DFT code, and our DFT code for spin–orbit coupling, in r²SCAN's locally collinear form", "known_error": "On oxides and halides in our tests, it missed measured formation enthalpies by 0.07 eV per atom and volumes by 1% on average. Its competing phases and elements may have used any of our builds. Put on one zero, their energies agreed within 0.13 meV per atom in nine of ten, but about one magnetic run in fifty ended in another state."}, "notes": ["A learned potential took the relaxation's first steps, and DFT finished it. No distortion of lower symmetry was looked for, except any that an order of spins or orbitals brings, so the crystal may be unstable against one.", "The hull is built from a list of measured and predicted phases of these elements, in the same method. Most of those were relaxed by a learned potential and then loosely by DFT, which in a few left the potential's cell as it was.", "In our tests the cohesive energies of 22 transition metals missed by 0.4 eV per atom on average, and a compound carries its elements' errors in proportion.", "A label such as Y1 counts that element's sites, in the structure's order.", "The formation energy is relative to hcp Y (ferromagnetic in r²SCAN, unlike the real metal; the moments lower that metal by about 40 meV per Y atom), fcc Ir and O₂ molecules.", "Our list of phases has no other structure of this formula, so none was compared.", "Without a U, r²SCAN can turn an insulating oxide or halide with moments into a metal.", "The magnetic orders were compared without spin–orbit coupling, which is strong on Ir, and can change which is lowest.", "r²SCAN can give a metal moments that are too large, or that the real one lacks, and can choose the wrong order."], "caution": "Some of these results are doubtful; see the notes after them.", "structure": {"cell": {"a": 6.387, "b": 7.31, "c": 12.707, "alpha": 106.58, "beta": 100.14, "gamma": 89.99}, "sites": [["Y", "1a", 0, 0, 0], ["Y", "1a", 0.004, 0.0183, 0.5224], ["Y", "1a", 0.0358, 0.5139, 0.033], ["Y", "1a", 0.0406, 0.503, 0.5093], ["Y", "1a", 0.2416, 0.884, 0.7654], ["Y", "1a", 0.3026, 0.3872, 0.7637], ["Y", "1a", 0.503, 0.7653, 0.0247], ["Y", "1a", 0.5197, 0.2618, 0.5149], ["Y", "1a", 0.521, 0.2606, 0.0168], ["Y", "1a", 0.74, 0.1362, 0.2707], ["Y", "1a", 0.801, 0.6356, 0.2671], ["Ir", "1a", 0.2757, 0.8843, 0.2713], ["Ir", "1a", 0.2759, 0.3864, 0.2687], ["Ir", "1a", 0.5211, 0.762, 0.5165], ["Ir", "1a", 0.7647, 0.1333, 0.7635], ["Ir", "1a", 0.7666, 0.6353, 0.762], ["O", "1a", 0.0443, 0.5864, 0.7085], ["O", "1a", 0.0491, 0.1411, 0.7217], ["O", "1a", 0.1634, 0.6153, 0.2303], ["O", "1a", 0.1811, 0.8341, 0.1081], ["O", "1a", 0.181, 0.273, 0.108], ["O", "1a", 0.225, 0.2816, 0.5741], ["O", "1a", 0.2427, 0.8009, 0.577], ["O", "1a", 0.3119, 0.9788, 0.9471], ["O", "1a", 0.3188, 0.4734, 0.9483], ["O", "1a", 0.3693, 0.5041, 0.4318], ["O", "1a", 0.3837, 0.1591, 0.3144], ["O", "1a", 0.4083, 0.9288, 0.4273], ["O", "1a", 0.483, 0.1298, 0.8025], ["O", "1a", 0.489, 0.6815, 0.8112], ["O", "1a", 0.5575, 0.8411, 0.2261], ["O", "1a", 0.5579, 0.3891, 0.2272], ["O", "1a", 0.6315, 0.5966, 0.6071], ["O", "1a", 0.6615, 0.3624, 0.7196], ["O", "1a", 0.6734, 0.0173, 0.6014], ["O", "1a", 0.7174, 0.0405, 0.0849], ["O", "1a", 0.7235, 0.5484, 0.0842], ["O", "1a", 0.7987, 0.7205, 0.4557], ["O", "1a", 0.8191, 0.2401, 0.4604], ["O", "1a", 0.8502, 0.2418, 0.9263], ["O", "1a", 0.8753, 0.9037, 0.8002], ["O", "1a", 0.8819, 0.6758, 0.9173], ["O", "1a", 0.9914, 0.3816, 0.3125], ["O", "1a", 0.9966, 0.9339, 0.3222]], "relaxed_in": "r²SCAN", "before_relaxation": {"source": "a guess, made by putting other elements into another crystal's structure, and relaxing or resizing it with learned potentials", "space_group": "P1", "cell": {"a": 6.414, "b": 7.277, "c": 12.712, "alpha": 106.57, "beta": 100.44, "gamma": 90.15}, "sites": [["Y", "1a", 0, 0, 0], ["Y", "1a", 0.0014, 0.0172, 0.5245], ["Y", "1a", 0.0378, 0.5126, 0.0336], ["Y", "1a", 0.0434, 0.5019, 0.5098], ["Y", "1a", 0.2395, 0.8838, 0.7668], ["Y", "1a", 0.3031, 0.3852, 0.7645], ["Y", "1a", 0.5049, 0.764, 0.0238], ["Y", "1a", 0.5206, 0.2573, 0.5166], ["Y", "1a", 0.5245, 0.2583, 0.0141], ["Y", "1a", 0.7411, 0.1362, 0.2706], ["Y", "1a", 0.8045, 0.6343, 0.2672], ["Ir", "1a", 0.2776, 0.8834, 0.2713], ["Ir", "1a", 0.2791, 0.3849, 0.2699], ["Ir", "1a", 0.5213, 0.7593, 0.5168], ["Ir", "1a", 0.764, 0.1319, 0.7639], ["Ir", "1a", 0.7659, 0.6334, 0.7623], ["O", "1a", 0.0429, 0.584, 0.7105], ["O", "1a", 0.0472, 0.1394, 0.7214], ["O", "1a", 0.1666, 0.6146, 0.2319], ["O", "1a", 0.1823, 0.8346, 0.1097], ["O", "1a", 0.1844, 0.2726, 0.1098], ["O", "1a", 0.2257, 0.2794, 0.5739], ["O", "1a", 0.2454, 0.8003, 0.5783], ["O", "1a", 0.3111, 0.9773, 0.9486], ["O", "1a", 0.3184, 0.4724, 0.9492], ["O", "1a", 0.3708, 0.5039, 0.4329], ["O", "1a", 0.3829, 0.157, 0.3142], ["O", "1a", 0.404, 0.9201, 0.4266], ["O", "1a", 0.4818, 0.1288, 0.8039], ["O", "1a", 0.4891, 0.6808, 0.812], ["O", "1a", 0.5573, 0.8389, 0.2264], ["O", "1a", 0.5596, 0.3903, 0.2294], ["O", "1a", 0.6333, 0.6042, 0.6104], ["O", "1a", 0.659, 0.36, 0.7192], ["O", "1a", 0.6732, 0.0142, 0.6004], ["O", "1a", 0.7196, 0.0398, 0.0851], ["O", "1a", 0.7267, 0.5479, 0.0847], ["O", "1a", 0.7961, 0.7176, 0.4555], ["O", "1a", 0.8173, 0.2406, 0.4608], ["O", "1a", 0.8496, 0.2417, 0.9269], ["O", "1a", 0.8756, 0.9032, 0.8017], ["O", "1a", 0.8802, 0.6729, 0.9165], ["O", "1a", 0.9956, 0.3797, 0.3129], ["O", "1a", 0.9987, 0.934, 0.3213]]}}, "values": {"formation_energy_eV_per_atom": -2.778, "energy_above_hull_meV_per_atom": 7, "cohesive_energy_eV_per_atom": 6.43, "band_gap_eV": 0.0, "states_at_fermi_level_per_eV_per_atom": 0.12, "unenhanced_sommerfeld_coefficient_mJ_per_K2_per_mol_of_atoms": 0.29, "density_g_per_cm3": 7.09, "volume_Å3_per_atom": 12.7, "magnetic_order": "ferrimagnetic", "kind_of_order_is_decided_in_this_method": false, "net_moment_μB_per_formula_unit": 2.0, "formation_energy_with_spin_orbit_eV_per_atom": -2.794, "band_gap_with_spin_orbit_eV": 0.0, "states_at_fermi_level_with_spin_orbit_per_eV_per_atom": 0.12, "dimensions_of_bonding": 3, "is_polar": true, "nearest_neighbours_Å": {"Ir–O": 1.92, "Y–O": 2.14}, "neighbours": {"Y1, Y3, Y5 and Y11": "7 O at 2.18 to 2.45 Å", "Y2 and Y4": "7 O at 2.25 to 2.49 Å [1 more O at 3.03 to 3.08 Å]", "Y6 and Y10": "7 O at 2.23 to 2.45 Å", "Y7": "8 O (7 at 2.29 to 2.59 and 1 at 2.97 Å) [distorted YO₈ cube]", "Y8": "8 O (2 at 2.14 and 6 at 2.42 to 2.49 Å, the nearest two 178° apart) [distorted YO₈ hexagonal bipyramid]", "Y9": "8 O at 2.28 to 2.63 Å [distorted YO₈ cube]", "Ir1, Ir2, Ir4 and Ir5": "6 O at 1.92 to 2.01 Å [IrO₆ octahedron, angles 78 to 102°]", "Ir3": "6 O at 1.95 to 2.05 Å [IrO₆ octahedron, angles 76 to 104°]", "O1, O2, O4, O5, O7, O13, O14, O15, O16, O22, O24, O27 and O28": "1 Ir at 1.95 to 2.05 Å and 3 Y at 2.25 to 2.63 Å", "O3, O10, O11, O18, O19 and O25": "2 Ir at 1.97 to 2.03 Å (130 to 135° apart) and 2 Y at 2.39 to 2.49 Å", "O6, O8 and O23": "4 Y at 2.14 to 2.31 Å", "O9, O20 and O21": "4 Y at 2.19 to 2.33 Å", "O12 and O17": "2 Ir at 1.94 to 1.95 Å (134 to 135° apart) and 1 Y at 2.42 to 2.44 Å", "O26": "1 Ir at 1.92 Å and 3 Y (1 at 2.24, 1 at 2.36 and 1 at 2.97 Å)"}, "shortest_distances_of_other_pairs_Å": {"Y–Y": 3.46, "Y–Ir": 3.48, "Ir–Ir": 3.58}, "lowest_mixture_of_other_formulas": [{"formula": "Y3IrO7", "space_group": "Cmcm", "share_of_atoms": 0.75, "formation_energy_eV_per_atom": -2.945, "structure_is_from": "Alexandria"}, {"formula": "Y2Ir2O7", "space_group": "Fd-3m", "share_of_atoms": 0.25, "formation_energy_eV_per_atom": -2.303, "structure_is_from": "the Materials Project"}], "energy_above_that_mixture_meV_per_atom": 7}, "notes_on_the_results": {"notes": ["The values with spin–orbit coupling rest on a further run, with no atom moved and the spins started along c. All the others leave it out. In our tests on six compounds, our DFT code and VASP differed by 0.01 eV per atom on average in the coupling's effect on the formation energy. The states vary steeply with energy near the Fermi level, so their average can be far from the density at that level itself.", "The states at the Fermi level are averaged over about 0.1 eV. Its bands overlap so little that this average may be what gives it most of them, so they and the Sommerfeld coefficient are only rough.", "Through its 7 to 8 O, each Y shares edges with 4 to 10 Y and 2 to 6 Ir, and corners with 0 to 2 Y and 0 to 3 Ir. Through their 6 O, Ir1 and Ir5 each share edges with 5 Y, and corners with 4 Y and 3 Ir (Ir–O–Ir 133 to 135°). Through their 6 O, Ir2 and Ir4 each share edges with 6 Y, and corners with 3 Y and 3 Ir (Ir–O–Ir 130 to 135°). Through its 6 O, Ir3 shares edges with 4 Y, and corners with 4 Y and 4 Ir (Ir–O–Ir 130 to 135°).", "The relaxed crystal is itself among the listed phases, one built by analogy with a form of Y₁₁Ta₅O₂₈.", "The magnetic order is undecided, since the lowest states are too close to rank with confidence.", "It has no gap, as the valence and conduction bands overlap, by at least 0.07 eV.", "With spin–orbit coupling it has no gap, as the valence and conduction bands, of both spins together, overlap by at least 0.06 eV. Without it there is none, as they overlap by at least 0.07 eV. The two overlaps come from different k-points, so a change in them needn't all be the coupling's.", "With the coupling, single spins ended up to 16° from their starting order and axis, so its changes include that. The spins' common axis was held where it started, and another may be lower in energy.", "With spin–orbit coupling, Ir's spin density can point many ways within each atom, and r²SCAN has no unique form for that. The run with it takes the locally collinear form, which follows the spin's direction at each point. The gap and Ir's spin can depend strongly on that choice, and on the code. The projected form, which is our DFT code's default and takes only the spin along one axis, tends to give narrower gaps, and the multicollinear form wider ones. None is known to be the most accurate. We haven't tested this form's energies or densities of states against another code."]}, "run_times": {"relaxation_and_ground_state": ["The learned potential PET-MAD, first guess at the structure, which DFT may not use (44 atoms): 20 s on 4 vCPUs (Intel Xeon).", "Our DFT code, r²SCAN single point, 49 runs: from 42 s (44 atoms, 60 k-points, light settings) to 9.6 min (88 atoms, 96 k-points, spin-polarised) on 16 vCPUs (AMD EPYC), summing to 99 min.", "Our DFT code, r²SCAN relaxation, 9 runs (spin-polarised): from 2.7 min (44 atoms, 90 k-points, 2 steps) to 11 min (88 atoms, 45 k-points, 7 steps) on 16 vCPUs (AMD EPYC), summing to 52 min.", "Our DFT code, r²SCAN single point with band energies, 5 runs (44 atoms, 192 k-points, spin-polarised): from 5.2 min (bands at 30 k-points) to 10 min (bands at 265 k-points) on 16 vCPUs (AMD EPYC), summing to 32 min.", "Our DFT code, r²SCAN single point with band energies (44 atoms, 36 k-points, bands at 17 k-points, with the density of states on a finer mesh, spin-polarised): 8.7 min on 16 vCPUs (Intel Xeon).", "Our DFT code, r²SCAN+SOC single point with band energies (44 atoms, 36 k-points, bands at 17 k-points, with a search for the band edges over many further k-points, with the density of states on a finer mesh): 2.1 h on 16 vCPUs (Intel Xeon).", "Together these used 84 vCPU-hours."]}}